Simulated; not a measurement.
{"formula": "Y6TeO12", "space_group": "R-3", "property": "large polarons", "method": {"name": "r²SCAN, by Fröhlich's model and Feynman's solution of it, from the band masses, the Born charges and the vibrations at Γ", "program": "dft", "known_error": "In our tests on six simple semiconductors and halides, the electrons' coupling lay within 20% of the value that follows from measurements in five (listed by Devreese, arXiv:cond-mat/0004497) and was half of it in CuCl (whose measured phonon we took from memory), and holes, edges of d or f bands and compounds of Pb, Bi or Po weren't tested."}, "notes": ["Spin–orbit coupling is left out. Where an edge is made of the levels of Te, other than s levels, it can change that carrier's mass severalfold, and the other values change with the mass.", "Masses are in electron masses, at the polar phonons' energy from each band edge, and α is the Fröhlich coupling. The model leaves out short-range forces, which can trap a carrier whatever its α.", "Here k is in the reciprocal vectors of the cell that is given.", "The remaining notes are on the crystal's structure and ground state.", "The gap in r²SCAN is typically 20 to 30% too narrow, by our tests."], "values": {"electron_frohlich_coupling": 2.53, "electron_polaron_binding_meV": 180, "electron_polaron_mass_m_e": 1.6, "hole_frohlich_coupling": 5.62, "hole_polaron_binding_meV": null, "hole_polaron_mass_m_e": null, "mean_longitudinal_polar_phonon_meV": 69}, "structure": {"cell": {"a": 9.784, "c": 9.334}, "sites": [["Y", "18f", 0.0415, 0.2532, 0.6441], ["Te", "3a", 0, 0, 0], ["O", "18f", 0.0318, 0.2241, 0.4011], ["O", "18f", 0.0408, 0.1849, 0.8888]], "relaxed_in": "r²SCAN", "starting_structure": "a calculated one from the Materials Project"}, "ground_state": {"method": "r²SCAN", "program": "dft", "energy_above_hull_meV_per_atom": 0, "magnetic_order": "none"}, "notes_on_the_results": {"notes": ["ε∞ is 3.86 and ε₀ is 14.0, and 1/ε∞ − 1/ε₀, as a mean over directions, is 0.188. The longitudinal polar modes that screen most lie between 39 and 86 meV.", "Electrons, at Γ: the conductivity mass is 0.95, and α uses ⟨√m⟩² = 0.89. Summed over the polar modes, α is 2.53, and with a mean phonon of 69 meV the length √(ħ/2mω) is 7.9 Å. The polaron is bound by 180 meV, and its mass is 1.6.", "Holes, at a point near k = (0.46, −0.38, 0.26): the conductivity mass is 5.0, and α uses ⟨√m⟩² = 4.4. Summed over the polar modes, α is 5.62, and with a mean phonon of 69 meV the length √(ħ/2mω) is 3.6 Å. The polaron is bound by 427 meV, and its mass is 39. With the band's anisotropy, the coupling adds to the polaron's mass, to first order, as α = 7.23 would in a round band. By direction and band, the masses run from about 1.4 to 13 or more, so one mass stands for them only roughly. The polaron's binding and mass count as no value, since so strongly coupled a carrier may well trap itself and hop, which a large polaron's model doesn't describe.", "Each band within 0.12 eV of an edge is calculated out to 0.4 Å⁻¹ from it, and interpolated smoothly between the calculated directions. The conductivity mass is from the carriers' mean squared speed in those bands, by Boltzmann's weights. Their kT is set to two fifths of the phonons' energy, so that a parabolic band's current would be carried at that energy.", "For the coupling and the range of masses, a band is taken as a parabola in each direction, which understates α and the polaron's mass where it flattens further out. Where it doesn't reach the phonons' energy, the parabola is fitted where it comes nearest to that, and is rough. In the coupling, a split-off band counts by its Boltzmann factor at 300 K, or is left out if it's over 0.04 eV away and flat in some direction. A polaron's mass is the conductivity mass times the factor that Feynman's whole solution gives for the ellipsoid that best fits its band."]}, "run_times": {"this_property": ["r²SCAN DFPT Γ-point phonons, permittivity and Born charges with their ground state (19 atoms, 54 k-points, 96-point k-mesh for the field's response in a reduced basis): 8.7 min on 16 vCPUs (AMD EPYC).", "r²SCAN single point with band energies, 2 runs (19 atoms, 54 k-points): 12 s (bands at 77 k-points) and 22 s (bands at 392 k-points) on 16 vCPUs (AMD EPYC).", "Together these used 2.5 vCPU-hours."]}}